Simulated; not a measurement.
{"formula": "Sn3F8", "space_group": "P2_1/c", "property": "effective masses", "method": {"name": "r²SCAN+rVV10 without spin–orbit coupling or phonons, as the bare bands' conductivity masses, averaged over each edge's carriers at 300 K", "program": "The DFT code and BoltzTraP2 26.3.1", "known_error": "We have no test on bands as narrow as its holes', whose masses depend strongly on the functional, and whose real carriers often hop as small polarons, while in our tests the electrons' masses of 12 semiconductors were 8% off HSE06's."}, "notes": ["The layers lie in the bc plane.", "A carrier's mass is the harmonic mean over directions.", "The distance to the next band is the least at one k-point, among the states within 0.1 eV of the edge.", "Coordinates of k are in the reciprocal axes of the conventional cell.", "The remaining notes are on the crystal's structure and ground state.", "The gap of a halide in r²SCAN+rVV10 is typically 25 to 35% too narrow, by our tests."], "values": {"electron_mass_mₑ": 0.78, "electron_masses_by_direction_mₑ": {"at 6° from c": 0.55, "along b": 0.98, "at 6° from the normal to the bc plane": 1.0}, "electron_mass_within_layers_mₑ": 0.71, "electron_density_of_states_mass_mₑ": 1.3, "effective_density_of_conduction_states_at_300_K_per_cm3": 3.6e+19, "conduction_bottom_at": "near k = (0, 0.33, 0)", "distance_to_the_next_conduction_band_eV": 0.27, "hole_mass_mₑ": 3.4, "hole_masses_by_direction_mₑ": {"at 22° from the normal to the ab plane": 1.9, "along b": 4.0, "at 22° from a": 9.6}, "hole_mass_within_layers_mₑ": 3.5, "hole_density_of_states_mass_mₑ": 5.3, "effective_density_of_valence_states_at_300_K_per_cm3": 3e+20, "valence_top_at": "near k = (0.25, 0, −0.69)", "distance_to_the_next_valence_band_eV": 0.0}, "structure": {"cell": {"a": 5.044, "b": 5.278, "c": 13.371, "beta": 112.07}, "sites": [["Sn", "2a", 0, 0, 0], ["Sn", "4e", 0.3165, 0.0501, 0.3326], ["F", "4e", 0.086, 0.1115, 0.753], ["F", "4e", 0.1114, 0.1813, 0.4458], ["F", "4e", 0.2696, 0.6917, 0.4551], ["F", "4e", 0.3052, 0.0408, 0.1441]], "relaxed_in": "r²SCAN+rVV10", "starting_structure": "a calculated one from the Materials Project"}, "ground_state": {"method": "r²SCAN+rVV10", "program": "dft", "energy_above_hull_meV_per_atom": 0, "magnetic_order": "none"}, "run_times": {"this_property": ["r²SCAN+rVV10 single point with band energies, 6 runs (22 atoms, 32 k-points): from 10 s (bands at 86 k-points) to 25 s (bands at 320 k-points) on 16 vCPUs (AMD EPYC), summing to 1.7 min.", "r²SCAN+rVV10 single point with band energies (22 atoms, 32 k-points, bands at 1 k-point): 15 s on 4 vCPUs (AMD EPYC).", "BoltzTraP2, band interpolation and Boltzmann transport (22 atoms, 6 bands, 621 irreducible k-points): 23 s on 4 vCPUs (Intel Xeon).", "Together these used 29 vCPU-minutes."]}}